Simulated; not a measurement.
{"what": "One Ar atom of 50 eV hits TiN(111), with a full layer of O in the places of the next N, along the normal, as an ion from a plasma would", "aimed_at": "point 1 of an evenly scattered sequence", "series": "Other records change one of the energy, the projectile, the angle, the aim and the surface.", "method": "Born–Oppenheimer dynamics on r²SCAN forces from plane-wave PAW DFT in VASP, at a cutoff of 400 eV, with the PAW files Ti_sv_GW, N_GW_new, O_GW_new and Ar_GW, the Γ point, Gaussian smearing of 0.2 eV and no dipole correction. Our script moved the atoms by velocity Verlet, with a varying time step. The slab was relaxed in r²SCAN, to forces of 0.04 eV/Å, and starts at rest, with no thermal or zero-point motion. The Ar arrives as a neutral atom with 50 eV far from the surface, and stands for an ion that has been neutralised on its way in. The atoms at the slab's back are on weak springs, with friction and a mass of at least 16 daltons, so that they take up the shock as a deep solid would. Atoms over 5.1 Å to the side of the first contact have a weaker friction, which takes up what would have spread sideways, unless the projectile has touched them or they're off their sites. Spin-polarised states are tried as atoms come loose, but only for H and for those with two or more unpaired electrons when free, and not always for fast ones, which can be taken out from 1 Å beyond a bond's length. If a trial's state is lower, and the atom or group that gains the moment is loose, that gets the difference back as motion, having been pulled back by too high a state. Otherwise the difference is lost. Whatever comes clear of the slab is taken out of the cell, and its energy is corrected for the rest of its way by calculating it and the slab apart. The run ends 60 fs after the last atom had 1 eV or was on its way out, or at a limit of time or steps. It goes on for up to 510 fs after the hardest collision while a halogen, or a projectile heavier than He, is driven in and most of the energy is potential, since it may then rebound. If a bond has changed, an atom other than H is over 2 Å from its place, or the slab has gained or lost an atom, it's then relaxed with its back held, which is a sudden quench.", "surface": "The slab was cut from the bulk crystal, with 7 atomic layers, of which 4 are Ti. The lowest 3 are held at the bulk's places. A held layer of O covers its back. The full, ordered layer is an idealised ending. For this impact it was repeated sideways, to 1.75 times the area. The cell is Ti₈₄N₆₃O₄₂, over 162 Å², and 9.2 Å thick. Here only 63 atoms count as its back, and the rest are free.", "known_errors": "This is one trajectory, and no yield or mean. The first collision changes smoothly with the aim and the energy, but what leaves and what damage stays can change wholly with a shift of a few tenths of an Å, as a real surface's vibrations would bring. The surface is undamaged, where one under a plasma is soon disordered. The electrons stay in their ground state, so an ion's neutralisation energy and any heating of the electrons are left out. Along the part of its path that lies no more than 1 Å outside the slab, Lindhard and Scharff's formula puts the projectile's loss to them at 1.0 eV (2% of its energy), which is only a rough guide for so slow an atom. The usual cells' sizes and frictions were tested with the learned potential NEP89 and a ZBL repulsion, on 780 impacts of Ar at 25 to 75 eV on 13 surfaces, against cells of about 800 to 1,500 atoms, which for the amorphous ones were wider but no deeper. The projectile's fate was the same in 97%, and the energy that it kept differed by a mean 0.4% of the impact's. Where either cell lost an atom off its top, both lost as many in about 70%. The counts of broken bonds differed by 28% of their mean. This sort of impact hasn't been checked against measurements.", "depths": "Depths count down from the host's top, which is the highest atom of its own elements in the slab at rest, outside any loose molecule, and are negative above that. Bonds are judged by distance.", "first_atoms_near_the_line_of_flight_in_r²SCAN": [{"atom": "O", "depth_Å": -0.93, "off_the_line_by_Å": 0.46, "bonded_to": "3 Ti", "its_shortest_bond_Å": 1.96, "Bader_charge_e": -1.17}, {"atom": "Ti", "depth_Å": 0.0, "off_the_line_by_Å": 1.34, "bonded_to": "3 N and 3 O", "its_shortest_bond_Å": 1.96, "Bader_charge_e": 2.06}, {"atom": "Ti", "depth_Å": 0.0, "off_the_line_by_Å": 1.8, "bonded_to": "3 N and 3 O", "its_shortest_bond_Å": 1.96, "Bader_charge_e": 2.06}, {"atom": "N", "depth_Å": 1.25, "off_the_line_by_Å": 1.35, "bonded_to": "6 Ti", "its_shortest_bond_Å": 2.12, "Bader_charge_e": -1.8}], "outcome_in_r²SCAN": "The Ar is reflected, and keeps 3.59 eV (7.2% of its energy). Nothing else leaves within 468 fs. No bond is left broken or new.", "the_trajectory_in_r²SCAN": {"fs": 468, "steps": 209, "the_projectile's_greatest_depth_Å": -0.84, "its_closest_approaches_Å": {"N": 2.38, "O": 1.3, "Ti": 1.73}, "what_came_clear": [{"what": "Ar", "through": "the top", "clear_after_fs": 188, "kinetic_energy_far_away_eV": 3.59, "degrees_from_the_normal": 27, "turned_by_degrees": 153, "cost_of_the_rest_of_its_way_when_taken_out_eV": 0.02}], "greatest_kinetic_energy_of_one_of_the_slab's_atoms_eV": {"Ti": {"in_the_trajectory": 7.05, "from_a_head-on_collision_of_two_free_atoms": 49.59}, "N": {"in_the_trajectory": 4.24, "from_a_head-on_collision_of_two_free_atoms": 38.44}, "O": {"in_the_trajectory": 18.44, "from_a_head-on_collision_of_two_free_atoms": 40.84}}, "where_the_energy_is_at_the_end_eV": {"the_motion_of_all_that_left": 3.59, "the_motion_of_all_that_stayed": 8.1, "potential_energy": 13.17, "taken_up_by_friction": 24.25, "lost_by_the_total's_error": 0.89}, "some_steps": {"columns": ["fs", "the projectile's depth, Å", "its kinetic energy, eV", "its nearest atom, Å", "the slab's kinetic energy, eV", "the potential energy, eV"], "rows": [[0.8, -4.2, 50.02, "O 3.30", 0.0, -0.02], [5.0, -3.55, 49.8, "O 2.66", 0.0, 0.13], [9.2, -2.9, 48.1, "O 2.04", 0.04, 1.79], [13.5, -2.28, 39.67, "O 1.52", 1.02, 9.23], [18.0, -1.71, 24.06, "O 1.30", 7.56, 18.34], [19.1, -1.61, 20.81, "O 1.32", 10.21, 18.91], [28.3, -1.01, 4.12, "Ti 1.73", 27.12, 18.62], [54.9, -0.95, 0.64, "Ti 2.29", 17.08, 31.99], [98.2, -2.03, 2.94, "Ti 2.75", 16.77, 27.56], [129.5, -3.14, 3.64, "Ti 3.22", 17.26, 23.48], [144.1, -3.69, 3.67, "O 3.42", 16.27, 23.39], [174.5, -4.83, 3.62, "O 3.94", 17.15, 20.48], [216.7, null, null, null, 13.79, 20.9], [468.3, null, null, null, 8.1, 13.17]]}}, "the_hardest_collision": {"about": "The step with the greatest force on the projectile, before anything had left. Its potential energy counts from the slab at rest and the projectile far away, and is a single point in each method on r²SCAN's structures. ", "fs": 18.0, "depth_Å": -1.71, "nearest_atom": "O", "distance_Å": 1.3, "r²SCAN_force_eV_per_Å": 37.2, "the_projectile's_kinetic_energy_eV": 24.06, "potential_energy_eV": {"r²SCAN": 18.34, "r²SCAN+rVV10": 18.12, "PBEsol": 17.23, "RPBE": 18.84}, "the_methods'_spread": "1.61 eV, which is 3% of the impact's energy"}, "starting_structure": {"about": "36 atoms at and beneath the first contact, relaxed in r²SCAN. All places are in Cartesian Å, with x and y from the aim, and z from the host's top. The line of flight crosses x = y = 0 at z = 2.92.", "cell": [[-12.934, -4.481, 0.0], [10.347, -8.961, 0.0], [0.0, 0.0, 23.2]], "atoms": ["O 0.41 0.22 0.93", "O -2.18 -1.27 0.93", "O -2.18 1.71 0.93", "O 0.41 -2.77 0.93", "O 0.41 3.21 0.93", "O 2.99 -1.27 0.93", "O 2.99 1.71 0.93", "Ti -1.32 0.22 0.00", "Ti 1.27 -1.27 0.00", "Ti 1.27 1.71 0.00", "Ti -1.32 -2.77 0.00", "Ti -1.32 3.21 0.00", "Ti 3.85 0.22 0.00", "Ti -3.91 -1.27 0.00", "Ti -3.91 1.71 0.00", "Ti 1.27 -4.26 0.00", "Ti 3.86 -2.77 0.00", "N -0.46 -1.27 -1.25", "N -0.46 1.71 -1.25", "N 2.13 0.22 -1.25", "N -3.04 0.22 -1.25", "N 2.13 -2.77 -1.25", "N 2.13 3.21 -1.25", "N -3.04 -2.77 -1.25", "N -0.46 -4.26 -1.25", "N -3.04 3.21 -1.25", "Ti 0.41 0.22 -2.49", "Ti -2.18 -1.27 -2.49", "Ti -2.18 1.71 -2.49", "Ti 0.41 -2.77 -2.49", "Ti 0.41 3.21 -2.49", "Ti 2.99 -1.27 -2.49", "Ti 2.99 1.71 -2.49", "N -1.32 0.22 -3.72", "N 1.27 -1.27 -3.72", "N 1.27 1.71 -3.72"]}, "run_times": ["r²SCAN relaxation in VASP (189 atoms): 7,302 s on 32 vCPUs (Intel Xeon).", "single points of a free atom or molecule in VASP, in several spin states (r²SCAN) (1 atoms): 32 s on 16 vCPUs (AMD EPYC).", "a leg of a r²SCAN trajectory in VASP, 8 runs (190 atoms): 6,129 to 21,537 s each on 32 vCPUs (AMD EPYC, Intel Xeon).", "single points in VASP (r²SCAN, r²SCAN+rVV10, PBEsol, RPBE), 2 runs (189 to 190 atoms): 2,163 to 2,372 s each on 32 vCPUs (AMD EPYC, Intel Xeon).", "single points of a free atom or molecule in VASP, in several spin states (r²SCAN, r²SCAN+rVV10, PBEsol, RPBE) (1 atoms): 54 s on 16 vCPUs (AMD EPYC).", "r²SCAN relaxation in VASP, after an impact, 2 runs (189 atoms): 2,485 to 19,138 s each on 32 vCPUs (AMD EPYC, Intel Xeon).", "r²SCAN single point in VASP, with Bader's charges by critic2 (189 atoms): 1,121 s on 32 vCPUs (AMD EPYC)."]}